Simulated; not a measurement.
{"formula": "Ac2O2(O2)", "space_group": "C2/m", "property": "refractive index and optical absorption", "method": {"name": "r²SCAN by independent particles, moved to HSE06's gap, without excitons, local fields, phonons or spin–orbit coupling", "program": "dft", "known_error": "In our tests on 54 crystals with direct gaps over 1.2 eV, it missed the refractive index measured below the gap by 3% on average, while Abbe numbers were about a quarter too high, and absorption near the edge was often only half the measured."}, "notes": ["Coordinates of k are in the reciprocal axes of the conventional cell.", "The remaining notes are on the crystal's structure and ground state.", "The gap in r²SCAN is typically 20 to 30% too narrow, by our tests."], "caution": "Some of these results are doubtful; see the notes after them.", "values": {"refractive_index_at_long_wavelengths": 1.91, "electronic_permittivity": 3.63, "refractive_index_at_589_nm": 1.93, "refractive_index_at_589_nm_by_polarisation": {"at 49° from c": 1.9, "along b": 1.91, "at 41° from a": 1.99}, "birefringence_at_long_wavelengths": 0.089, "birefringence_at_589_nm": 0.096, "abbe_number": 47, "onset_of_direct_absorption_at_1_per_μm_eV": 5.34, "onset_above_band_gap_eV": 0.32, "onset_of_direct_absorption_at_10_per_μm_eV": 6.07, "direct_absorption_at_589_nm_per_μm": 0, "efficiency_of_an_ideal_solar_cell_0.5_μm_thick_by_direct_absorption_percent": 0.0}, "structure": {"cell": {"a": 7.056, "b": 4.277, "c": 6.908, "beta": 97.45}, "sites": [["Ac", "4i", 0.1999, 0, 0.2326], ["O", "4i", 0.1545, 0, 0.863], ["O", "4i", 0.4307, 0, 0.5729]], "relaxed_in": "r²SCAN", "starting_structure": "a calculated one from the Alexandria database"}, "ground_state": {"method": "r²SCAN", "program": "dft", "energy_above_hull_meV_per_atom": 0, "magnetic_order": "none"}, "notes_on_the_results": {"notes": ["Every transition is moved up by 1.32 eV, which makes the least direct gap 5.31 eV, as in HSE06. The band gap in HSE06 is 5.02 eV, and without phonons nothing is absorbed between the two.", "The transition across r²SCAN's least direct gap, at a point near k = (0.2, 0, −0.2), is weak: its Kane energy 2|p|²/m is 0.39 eV, as a mean over polarisations. The first transition at that point whose mean Kane energy is 1 eV or more lies 0.73 eV higher.", "Some polarisation reaches 1 per μm at 5.31 eV, and at 5.92 eV all of them do, a spread of 0.60 eV. The first polarisation lies along b and the last at 46° from a, 90° apart.", "Up to 12 eV, the mean ε₂, smoothed by 0.1 eV, has peaks of 3.8 at 7.3 eV and 9.2 at 11.1 eV.", "Spin–orbit coupling, which is left out, narrows the least direct gap by 0.07 eV, and may move the onsets by as much.", "The onsets share the error of HSE06's gap. In our tests on crystals other than halides to which it gave 4 to 6 eV, HSE06 missed 14 measured band gaps by 0.4 eV on average, nearly always too narrow, and 28 edges of absorption by as much, either way."]}, "run_times": {"this_property": ["HSE06 single point with band energies (6 atoms, 50 k-points, bands at 10 k-points): 12 s on 16 vCPUs (AMD EPYC).", "r²SCAN single point with independent-particle optics, 2 runs (6 atoms, 180 k-points): 11 s (1 k-point for the optics, 37 empty bands) and 2.8 min (46 empty bands, k·p interpolation between the k-points) on 4 vCPUs (AMD EPYC).", "Together these used 15 vCPU-minutes."]}}